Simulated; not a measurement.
{"formula": "SrTeSe2", "space_group": "Pm", "property": "effective masses", "method": {"name": "r²SCAN+rVV10 without spin–orbit coupling or phonons, as the bare bands' conductivity masses, averaged over each edge's carriers at 300 K", "program": "The DFT code and BoltzTraP2 26.3.1", "known_error": "In our tests against HSE06 with spin–orbit coupling, r²SCAN's mean masses were 8% off for the electrons of 12 semiconductors and 13% off for the holes of nine, which were mostly too light."}, "notes": ["A carrier's mass is the harmonic mean over directions.", "The distance to the next band is the least at one k-point, among the states within 0.1 eV of the edge.", "Spin–orbit coupling on its heavy atoms can change the masses markedly.", "Coordinates of k are in the reciprocal axes of the conventional cell.", "The remaining notes are on the crystal's structure and ground state.", "Without spin–orbit coupling, a narrow gap in r²SCAN+rVV10 of a compound of Sb, Te, Hg or Tl can be too wide as well as too narrow."], "caution": "The crystal's structure or ground state is in some doubt; see the notes after the results.", "values": {"electron_mass_mₑ": 0.55, "electron_masses_by_direction_mₑ": {"at 4° from the normal to the bc plane": 0.32, "along b": 0.66, "at 4° from c": 1.1}, "electron_density_of_states_mass_mₑ": 1.1, "effective_density_of_conduction_states_at_300_K_per_cm3": 2.9e+19, "conduction_bottom_at": "near k = (0, 0.18, 0)", "distance_to_the_next_conduction_band_eV": 0.36, "hole_mass_mₑ": 1.5, "hole_masses_by_direction_mₑ": {"at 17° from the normal to the bc plane": 0.85, "along b": 1.7, "at 17° from c": 4.5}, "hole_density_of_states_mass_mₑ": 3.0, "effective_density_of_valence_states_at_300_K_per_cm3": 1.3e+20, "valence_top_at": "near k = (0, 0.2, 0.5)", "distance_to_the_next_valence_band_eV": 0.45}, "structure": {"cell": {"a": 4.335, "b": 7.756, "c": 7.356, "beta": 95.55}, "sites": [["Sr", "1a", 0, 0, 0], ["Sr", "1b", 0.0486, 0.5, 0.321], ["Te", "1a", 0.4079, 0, 0.6142], ["Te", "1b", 0.3525, 0.5, 0.9188], ["Se", "2c", 0.0202, 0.2508, 0.6583], ["Se", "2c", 0.5306, 0.2515, 0.1631]], "relaxed_in": "r²SCAN+rVV10", "starting_structure": "a calculated one from the Alexandria database"}, "ground_state": {"method": "r²SCAN+rVV10", "program": "dft", "energy_above_hull_meV_per_atom": 62, "magnetic_order": "none"}, "notes_on_the_results": {"notes": ["The remaining notes are on the crystal's structure and ground state.", "The crystal's relaxation moved far from the starting structure.", "The crystal's relaxation began in space group P1 with 8 atoms in the primitive cell, and ended within 0.03 Å of the higher symmetry of space group Pm."]}, "run_times": {"this_property": ["r²SCAN+rVV10 single point with band energies, 5 runs (8 atoms, 84 k-points): from 12 s (bands at 320 k-points) to 24 s (bands at 289 k-points) on 16 vCPUs, summing to 86 s.", "r²SCAN+rVV10 single point with band energies (8 atoms, 84 k-points, bands at 2 k-points): 36 s on 4 vCPUs (Intel Xeon).", "BoltzTraP2, band interpolation and Boltzmann transport (8 atoms, 4 bands, 633 irreducible k-points): 10 s on 4 vCPUs (AMD EPYC).", "Together these used 26 vCPU-minutes."]}}